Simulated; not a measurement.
{"series": "The cleavage of bcc Mo", "what_changes": "the plane", "about": "These values are gathered from the members' own records, and the series may have further members that aren't given here. A pair of members is compared in the methods that have both. The methods disagree on it if two put it in opposite orders, each by more than any stated margin, and it's otherwise too close to tell if one is within that margin. Signs are counted likewise. A percentage is null where the mean size is within the margin. Agreement between methods doesn't show that they're right.", "quantities": [{"quantity": "the lowest relaxed work of separation, in J/m²", "methods_and_checks": ["The work of separation is the energy to part the crystal at a cut, per unit area, and so is the sum of the two new faces' energies. The rigid one moves the two sides apart with no atom relaxed, and the traction is its slope with the opening. r²SCAN relaxed a member in VASP 6.6.1 (a patched build), and any other functional is a single point on its structures, strained to its own lattice but for HSE06 and r²SCAN+rVV10. The main method missed its check against published measurements, most of them taken from abstracts or at second hand: Griffith's toughness was off by 64% (1.3 MPa√m) at the median of 12 measured planes of metallic crystals, and too low in 9, as plastic flow adds to the real one, and the order was right in 60% of the pairs whose measurements differ by over 30%. The plane of lowest toughness was one that is seen to cleave most readily in 36 of 47 crystals."], "members": [{"member": "(1 1 0)", "r2SCAN": 6.02, "PBEsol": 6.24, "RPBE": 5.25, "r2SCAN+rVV10": 6.68}, {"member": "(1 0 0)", "note": "From either of two starts, a single point for PBEsol's value kept under half the moments of the state that it repeats, so it may be another magnetic state's. From either of two starts, a single point for RPBE's value kept under half the moments of the state that it repeats, so it may be another magnetic state's. r²SCAN gave the host's atoms at the faces moments of up to 0.84 μB, though the crystal isn't a magnet. It tends to overstate metals' magnetism.", "r2SCAN": 6.84, "PBEsol": 7.12, "RPBE": 5.98, "r2SCAN+rVV10": 7.51}, {"member": "(2 1 1)", "r2SCAN": 6.28, "PBEsol": 6.52, "RPBE": 5.46, "r2SCAN+rVV10": 6.96}, {"member": "(3 1 0)", "note": "From either of two starts, a single point for PBEsol's value kept under half the moments of the state that it repeats, so it may be another magnetic state's. From either of two starts, a single point for RPBE's value kept under half the moments of the state that it repeats, so it may be another magnetic state's. r²SCAN gave the host's atoms at the faces moments of up to 0.58 μB, though the crystal isn't a magnet. It tends to overstate metals' magnetism.", "r2SCAN": 6.73, "PBEsol": 6.96, "RPBE": 5.87, "r2SCAN+rVV10": 7.41}, {"member": "(1 1 1)", "r2SCAN": 6.43, "PBEsol": 6.69, "RPBE": 5.62, "r2SCAN+rVV10": 7.11}, {"member": "(2 1 0)", "note": "From either of two starts, a single point for PBEsol's value kept under half the moments of the state that it repeats, so it may be another magnetic state's. From either of two starts, a single point for RPBE's value kept under half the moments of the state that it repeats, so it may be another magnetic state's. r²SCAN gave the host's atoms at the faces moments of up to 0.72 μB, though the crystal isn't a magnet. It tends to overstate metals' magnetism.", "r2SCAN": 6.67, "PBEsol": 6.89, "RPBE": 5.82, "r2SCAN+rVV10": 7.36}, {"member": "(3 1 1)", "note": "No wider cell was searched. A trial of moments didn't converge, so a lower magnetic state may have been missed. From either of two starts, a single point for PBEsol's value kept under half the moments of the state that it repeats, so it may be another magnetic state's. From either of two starts, a single point for RPBE's value kept under half the moments of the state that it repeats, so it may be another magnetic state's. r²SCAN+rVV10 gave no result. Its run crashed, or ran out of time or memory. r²SCAN gave the host's atoms at the faces moments of up to 0.16 μB, though the crystal isn't a magnet. It tends to overstate metals' magnetism.", "r2SCAN": 6.63, "PBEsol": 6.87, "RPBE": 5.77}], "agreement": {"margin": 0.03, "all methods": {"on_each_member's_sign": {"agree": 7, "disagree": 0}, "on_each_pair's_order": {"agree": 20, "disagree": 0, "too_close_to_tell": 1}}, "PBEsol against r2SCAN": {"on_each_member's_sign": {"agree": 7, "disagree": 0}, "on_each_pair's_order": {"agree": 20, "disagree": 0, "too_close_to_tell": 1}, "mean_difference": 0.241, "mean_absolute_difference_as_percent_of_the_mean_size": 3.7, "mean_absolute_difference_in_changes_between_members_as_percent_of_their_mean_size": 7.5}, "RPBE against r2SCAN": {"on_each_member's_sign": {"agree": 7, "disagree": 0}, "on_each_pair's_order": {"agree": 21, "disagree": 0}, "mean_difference": -0.833, "mean_absolute_difference_as_percent_of_the_mean_size": 12.8, "mean_absolute_difference_in_changes_between_members_as_percent_of_their_mean_size": 11.4}, "r2SCAN+rVV10 against r2SCAN": {"on_each_member's_sign": {"agree": 6, "disagree": 0}, "on_each_pair's_order": {"agree": 15, "disagree": 0}, "mean_difference": 0.677, "mean_absolute_difference_as_percent_of_the_mean_size": 10.4, "mean_absolute_difference_in_changes_between_members_as_percent_of_their_mean_size": 3.2}}}, {"quantity": "the rigid work of separation, in J/m²", "methods_and_checks": ["The work of separation is the energy to part the crystal at a cut, per unit area, and so is the sum of the two new faces' energies. The rigid one moves the two sides apart with no atom relaxed, and the traction is its slope with the opening. r²SCAN relaxed a member in VASP 6.6.1 (a patched build), and any other functional is a single point on its structures, strained to its own lattice but for HSE06 and r²SCAN+rVV10. The main method missed its check against published measurements, most of them taken from abstracts or at second hand: Griffith's toughness was off by 64% (1.3 MPa√m) at the median of 12 measured planes of metallic crystals, and too low in 9, as plastic flow adds to the real one, and the order was right in 60% of the pairs whose measurements differ by over 30%. The plane of lowest toughness was one that is seen to cleave most readily in 36 of 47 crystals."], "members": [{"member": "(1 1 0)", "r2SCAN": 6.2, "PBEsol": 6.41, "RPBE": 5.42, "r2SCAN+rVV10": 6.87}, {"member": "(1 0 0)", "note": "From either of two starts, a single point for PBEsol's value kept under half the moments of the state that it repeats, so it may be another magnetic state's. From either of two starts, a single point for RPBE's value kept under half the moments of the state that it repeats, so it may be another magnetic state's. r²SCAN gave the host's atoms at the faces moments of up to 0.84 μB, though the crystal isn't a magnet. It tends to overstate metals' magnetism.", "r2SCAN": 7.61, "PBEsol": 7.75, "RPBE": 6.63, "r2SCAN+rVV10": 8.29}, {"member": "(2 1 1)", "r2SCAN": 6.9, "PBEsol": 7.12, "RPBE": 6.03, "r2SCAN+rVV10": 7.59}, {"member": "(3 1 0)", "note": "From either of two starts, a single point for PBEsol's value kept under half the moments of the state that it repeats, so it may be another magnetic state's. From either of two starts, a single point for RPBE's value kept under half the moments of the state that it repeats, so it may be another magnetic state's. r²SCAN gave the host's atoms at the faces moments of up to 0.58 μB, though the crystal isn't a magnet. It tends to overstate metals' magnetism.", "r2SCAN": 7.41, "PBEsol": 7.6, "RPBE": 6.47, "r2SCAN+rVV10": 8.1}, {"member": "(1 1 1)", "r2SCAN": 7.25, "PBEsol": 7.5, "RPBE": 6.35, "r2SCAN+rVV10": 7.94}, {"member": "(2 1 0)", "note": "From either of two starts, a single point for PBEsol's value kept under half the moments of the state that it repeats, so it may be another magnetic state's. From either of two starts, a single point for RPBE's value kept under half the moments of the state that it repeats, so it may be another magnetic state's. r²SCAN gave the host's atoms at the faces moments of up to 0.72 μB, though the crystal isn't a magnet. It tends to overstate metals' magnetism.", "r2SCAN": 7.26, "PBEsol": 7.45, "RPBE": 6.34, "r2SCAN+rVV10": 7.95}, {"member": "(3 1 1)", "note": "No wider cell was searched. A trial of moments didn't converge, so a lower magnetic state may have been missed. From either of two starts, a single point for PBEsol's value kept under half the moments of the state that it repeats, so it may be another magnetic state's. From either of two starts, a single point for RPBE's value kept under half the moments of the state that it repeats, so it may be another magnetic state's. r²SCAN+rVV10 gave no result. Its run crashed, or ran out of time or memory. r²SCAN gave the host's atoms at the faces moments of up to 0.16 μB, though the crystal isn't a magnet. It tends to overstate metals' magnetism.", "r2SCAN": 7.27, "PBEsol": 7.48, "RPBE": 6.35}], "agreement": {"margin": 0.03, "all methods": {"on_each_member's_sign": {"agree": 7, "disagree": 0}, "on_each_pair's_order": {"agree": 18, "disagree": 0, "too_close_to_tell": 3}}, "PBEsol against r2SCAN": {"on_each_member's_sign": {"agree": 7, "disagree": 0}, "on_each_pair's_order": {"agree": 18, "disagree": 0, "too_close_to_tell": 3}, "mean_difference": 0.201, "mean_absolute_difference_as_percent_of_the_mean_size": 2.8, "mean_absolute_difference_in_changes_between_members_as_percent_of_their_mean_size": 7.8}, "RPBE against r2SCAN": {"on_each_member's_sign": {"agree": 7, "disagree": 0}, "on_each_pair's_order": {"agree": 18, "disagree": 0, "too_close_to_tell": 3}, "mean_difference": -0.901, "mean_absolute_difference_as_percent_of_the_mean_size": 12.6, "mean_absolute_difference_in_changes_between_members_as_percent_of_their_mean_size": 14.4}, "r2SCAN+rVV10 against r2SCAN": {"on_each_member's_sign": {"agree": 6, "disagree": 0}, "on_each_pair's_order": {"agree": 14, "disagree": 0, "too_close_to_tell": 1}, "mean_difference": 0.685, "mean_absolute_difference_as_percent_of_the_mean_size": 9.6, "mean_absolute_difference_in_changes_between_members_as_percent_of_their_mean_size": 1.5}}}, {"quantity": "the peak of the rigid traction, in GPa", "methods_and_checks": ["The work of separation is the energy to part the crystal at a cut, per unit area, and so is the sum of the two new faces' energies. The rigid one moves the two sides apart with no atom relaxed, and the traction is its slope with the opening. r²SCAN relaxed a member in VASP 6.6.1 (a patched build), and any other functional is a single point on its structures, strained to its own lattice but for HSE06 and r²SCAN+rVV10. The main method missed its check against published measurements, most of them taken from abstracts or at second hand: Griffith's toughness was off by 64% (1.3 MPa√m) at the median of 12 measured planes of metallic crystals, and too low in 9, as plastic flow adds to the real one, and the order was right in 60% of the pairs whose measurements differ by over 30%. The plane of lowest toughness was one that is seen to cleave most readily in 36 of 47 crystals."], "members": [{"member": "(1 1 0)", "r2SCAN": 39.3, "PBEsol": 40.2, "RPBE": 35.0, "r2SCAN+rVV10": 41.0}, {"member": "(1 0 0)", "note": "From either of two starts, a single point for PBEsol's value kept under half the moments of the state that it repeats, so it may be another magnetic state's. From either of two starts, a single point for RPBE's value kept under half the moments of the state that it repeats, so it may be another magnetic state's. r²SCAN gave the host's atoms at the faces moments of up to 0.84 μB, though the crystal isn't a magnet. It tends to overstate metals' magnetism.", "r2SCAN": 43.5, "PBEsol": 43.1, "RPBE": 37.8, "r2SCAN+rVV10": 45.2}, {"member": "(2 1 1)", "r2SCAN": 39.5, "PBEsol": 40.2, "RPBE": 35.0, "r2SCAN+rVV10": 41.2}, {"member": "(3 1 0)", "note": "From either of two starts, a single point for PBEsol's value kept under half the moments of the state that it repeats, so it may be another magnetic state's. From either of two starts, a single point for RPBE's value kept under half the moments of the state that it repeats, so it may be another magnetic state's. r²SCAN gave the host's atoms at the faces moments of up to 0.58 μB, though the crystal isn't a magnet. It tends to overstate metals' magnetism.", "r2SCAN": 41.2, "PBEsol": 41.2, "RPBE": 36.2, "r2SCAN+rVV10": 43.0}, {"member": "(1 1 1)", "r2SCAN": 42.6, "PBEsol": 43.1, "RPBE": 37.7, "r2SCAN+rVV10": 44.4}, {"member": "(2 1 0)", "note": "From either of two starts, a single point for PBEsol's value kept under half the moments of the state that it repeats, so it may be another magnetic state's. From either of two starts, a single point for RPBE's value kept under half the moments of the state that it repeats, so it may be another magnetic state's. r²SCAN gave the host's atoms at the faces moments of up to 0.72 μB, though the crystal isn't a magnet. It tends to overstate metals' magnetism.", "r2SCAN": 41.3, "PBEsol": 41.4, "RPBE": 36.2, "r2SCAN+rVV10": 43.0}, {"member": "(3 1 1)", "note": "No wider cell was searched. A trial of moments didn't converge, so a lower magnetic state may have been missed. From either of two starts, a single point for PBEsol's value kept under half the moments of the state that it repeats, so it may be another magnetic state's. From either of two starts, a single point for RPBE's value kept under half the moments of the state that it repeats, so it may be another magnetic state's. r²SCAN+rVV10 gave no result. Its run crashed, or ran out of time or memory. r²SCAN gave the host's atoms at the faces moments of up to 0.16 μB, though the crystal isn't a magnet. It tends to overstate metals' magnetism.", "r2SCAN": 40.2, "PBEsol": 40.6, "RPBE": 35.4}], "agreement": {"margin": 0.3, "all methods": {"on_each_member's_sign": {"agree": 7, "disagree": 0}, "on_each_pair's_order": {"agree": 18, "disagree": 0, "too_close_to_tell": 3}}, "PBEsol against r2SCAN": {"on_each_member's_sign": {"agree": 7, "disagree": 0}, "on_each_pair's_order": {"agree": 18, "disagree": 0, "too_close_to_tell": 3}, "mean_difference": 0.314, "mean_absolute_difference_as_percent_of_the_mean_size": 1.0, "mean_absolute_difference_in_changes_between_members_as_percent_of_their_mean_size": 28.6}, "RPBE against r2SCAN": {"on_each_member's_sign": {"agree": 7, "disagree": 0}, "on_each_pair's_order": {"agree": 18, "disagree": 0, "too_close_to_tell": 3}, "mean_difference": -4.9, "mean_absolute_difference_as_percent_of_the_mean_size": 11.9, "mean_absolute_difference_in_changes_between_members_as_percent_of_their_mean_size": 28.1}, "r2SCAN+rVV10 against r2SCAN": {"on_each_member's_sign": {"agree": 6, "disagree": 0}, "on_each_pair's_order": {"agree": 13, "disagree": 0, "too_close_to_tell": 2}, "mean_difference": 1.73, "mean_absolute_difference_as_percent_of_the_mean_size": 4.2, "mean_absolute_difference_in_changes_between_members_as_percent_of_their_mean_size": 2.6}}}, {"quantity": "Griffith's toughness at its least, in MPa√m", "methods_and_checks": ["The work of separation is the energy to part the crystal at a cut, per unit area, and so is the sum of the two new faces' energies. The rigid one moves the two sides apart with no atom relaxed, and the traction is its slope with the opening. r²SCAN relaxed a member in VASP 6.6.1 (a patched build), and any other functional is a single point on its structures, strained to its own lattice but for HSE06 and r²SCAN+rVV10. The main method missed its check against published measurements, most of them taken from abstracts or at second hand: Griffith's toughness was off by 64% (1.3 MPa√m) at the median of 12 measured planes of metallic crystals, and too low in 9, as plastic flow adds to the real one, and the order was right in 60% of the pairs whose measurements differ by over 30%. The plane of lowest toughness was one that is seen to cleave most readily in 36 of 47 crystals."], "members": [{"member": "(1 1 0)", "r2SCAN": 1.42}, {"member": "(1 0 0)", "note": "From either of two starts, a single point for PBEsol's value kept under half the moments of the state that it repeats, so it may be another magnetic state's. From either of two starts, a single point for RPBE's value kept under half the moments of the state that it repeats, so it may be another magnetic state's. r²SCAN gave the host's atoms at the faces moments of up to 0.84 μB, though the crystal isn't a magnet. It tends to overstate metals' magnetism.", "r2SCAN": 1.57}, {"member": "(2 1 1)", "r2SCAN": 1.46}, {"member": "(3 1 0)", "note": "From either of two starts, a single point for PBEsol's value kept under half the moments of the state that it repeats, so it may be another magnetic state's. From either of two starts, a single point for RPBE's value kept under half the moments of the state that it repeats, so it may be another magnetic state's. r²SCAN gave the host's atoms at the faces moments of up to 0.58 μB, though the crystal isn't a magnet. It tends to overstate metals' magnetism.", "r2SCAN": 1.54}, {"member": "(1 1 1)", "r2SCAN": 1.48}, {"member": "(2 1 0)", "note": "From either of two starts, a single point for PBEsol's value kept under half the moments of the state that it repeats, so it may be another magnetic state's. From either of two starts, a single point for RPBE's value kept under half the moments of the state that it repeats, so it may be another magnetic state's. r²SCAN gave the host's atoms at the faces moments of up to 0.72 μB, though the crystal isn't a magnet. It tends to overstate metals' magnetism.", "r2SCAN": 1.52}, {"member": "(3 1 1)", "note": "No wider cell was searched. A trial of moments didn't converge, so a lower magnetic state may have been missed. From either of two starts, a single point for PBEsol's value kept under half the moments of the state that it repeats, so it may be another magnetic state's. From either of two starts, a single point for RPBE's value kept under half the moments of the state that it repeats, so it may be another magnetic state's. r²SCAN+rVV10 gave no result. Its run crashed, or ran out of time or memory. r²SCAN gave the host's atoms at the faces moments of up to 0.16 μB, though the crystal isn't a magnet. It tends to overstate metals' magnetism.", "r2SCAN": 1.52}]}]}